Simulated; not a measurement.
{"formula": "YPdZn4", "space_group": "Cmcm", "property": "Bader charges", "method": {"name": "r²SCAN, with Bader's analysis of the density", "program": "our DFT code", "known_error": "In our tests on over 100 crystals, our DFT code's and VASP's mean charges of an element differed by 0.01 e in the median, and by about 0.3 e at most, in perchlorates, where our DFT code's match a calculation with all the electrons."}, "notes": ["Sites are numbered by element in the order of the structure's list, and are given only where an element's atoms differ by 0.05 e or more.", "A Bader charge is not an oxidation state: in a salt it's usually smaller, and in an alloy it also counts how the atoms share the space.", "Our own script averages the atoms' charges, and gives any maximum of the density on a bond between two like atoms of a non-metal or metalloid to those atoms.", "Electrons between the atoms, as in an electride, count as an atom's unless the density has a maximum there."], "values": {"mean_charges_e": {"Y": 1.66, "Pd": -0.96, "Zn": -0.18}, "charges_of_unlike_sites_e": {"Zn1": -0.39, "Zn2": -0.16, "Zn3": -0.07}, "mean_basin_volumes_Å3": {"Y": 15.9, "Pd": 20.5, "Zn": 16.9}}, "structure": {"cell": {"a": 4.03, "b": 15.723, "c": 6.558}, "sites": [["Y", "4c", 0, 0.3802, 0.25], ["Pd", "4c", 0, 0.7335, 0.25], ["Zn", "4a", 0, 0, 0], ["Zn", "4c", 0, 0.5702, 0.25], ["Zn", "8f", 0, 0.1692, 0.0589]], "relaxed_in": "r²SCAN", "starting_structure": "a calculated one from the Alexandria database"}, "ground_state": {"method": "r²SCAN", "program": "our DFT code", "energy_above_hull_meV_per_atom": 105, "magnetic_order": "none"}, "run_times": {"this_property": ["Our DFT code, r²SCAN single point with Bader charges (12 atoms, 480 k-points): 18 s on 16 vCPUs (Intel Xeon)."]}}